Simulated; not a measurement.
{"formula": "CaY5Rh6", "space_group": "Immm", "property": "electric field gradients and quadrupole couplings", "method": {"name": "r²SCAN", "program": "dft", "known_error": "In our tests on 74 crystals, 83 quadrupole couplings of various elements lay typically 10% from the measured ones, and within 25% four times in five, though small ones can be far off."}, "notes": ["The gradients are for atoms at rest. Vzz is the tensor's principal value of largest size. A coupling is the size of eQVzz/h, for the isotope's tabulated quadrupole moment Q (Stone, IAEA, INDC(NDS)-0833, 2021). A site's number counts its element's sites in the structure's order."], "caution": "Some of these results are doubtful; see the notes after them.", "values": {"sites": {"Ca": {"Vzz_1e21_V_per_m2": -0.15, "asymmetry": 0.25, "Vzz_axis": "along b", "isotope": "43Ca", "quadrupole_coupling_size_MHz": 0.152, "highest_NQR_line_MHz": 0.032}, "Y1": {"Vzz_1e21_V_per_m2": -1.43, "asymmetry": 0.16}, "Y2": {"Vzz_1e21_V_per_m2": null}, "Y3": {"Vzz_1e21_V_per_m2": 0.72, "asymmetry": 0.01}, "Rh1": {"Vzz_1e21_V_per_m2": 1.35, "asymmetry": 0.42}, "Rh2": {"Vzz_1e21_V_per_m2": -0.99, "asymmetry": 0.72}}}, "structure": {"cell": {"a": 4.831, "b": 6.82, "c": 14.447}, "sites": [["Ca", "2a", 0, 0, 0], ["Y", "2d", 0.5, 0, 0.5], ["Y", "4i", 0, 0, 0.3319], ["Y", "4j", 0.5, 0, 0.1626], ["Rh", "4h", 0, 0.2398, 0.5], ["Rh", "8l", 0, 0.255, 0.1699]], "relaxed_in": "r²SCAN", "starting_structure": "a calculated one from the Alexandria database"}, "ground_state": {"method": "r²SCAN", "program": "dft", "energy_above_hull_meV_per_atom": 0, "magnetic_order": "none"}, "notes_on_the_results": {"notes": ["In 10²¹ V/m², Vzz comes out as −0.14 (asymmetry 0.71) at Y2. That isn't given as a value, since it changes much with the k-points.", "At Ca, a coarser mesh of k-points changes the gradient by 12%.", "At Y1, Y3, Rh1 and Rh2, a coarser mesh of k-points may change the gradient by up to a quarter, or by 0.04 × 10²¹ V/m² where it is small."]}, "run_times": {"this_property": ["r²SCAN single point with electric field gradients, 2 runs (12 atoms): 11 s (432 k-points) and 18 s (960 k-points) on 16 vCPUs (AMD EPYC)."]}}